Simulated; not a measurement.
{"formula": "Sc3ZnN", "space_group": "Imma", "property": "phonon-limited electrical resistivity", "method": {"name": "An attempt at harmonic phonons and their coupling to the electrons by linear response in r²SCAN, without spin–orbit coupling", "program": "dft", "known_error": "In our tests, several metals that have been made had an imaginary phonon in PBEsol, and of the 48 that didn't, three had one in r²SCAN."}, "caution": "The crystal's structure or ground state is in some doubt; see the notes after the results.", "structure": {"cell": {"a": 6.21, "b": 8.728, "c": 6.176}, "sites": [["Sc", "4e", 0, 0.25, 0.0558], ["Sc", "8g", 0.25, 0.5282, 0.25], ["Zn", "4e", 0, 0.25, 0.5043], ["N", "4a", 0, 0, 0]], "relaxed_in": "r²SCAN", "starting_structure": "a calculated one from the Alexandria database"}, "values": {"resistivity_300K_microohm_cm": null}, "ground_state": {"method": "r²SCAN", "program": "dft", "energy_above_hull_meV_per_atom": 0, "magnetic_order": "none"}, "notes_on_the_results": {"notes": ["No value is given. In r²SCAN it has an imaginary harmonic phonon, of 3.0i meV at Γ, but the energy's curvature along that mode is only −0.097 eV/Å². That is small enough to be an error of the meshes or the functional. In that phonon, Sc has 100% of the atoms' mean square displacement. That displacement is 50% along a and 50% along c. Of the mean square motion between Sc and its nearest neighbours (N), nearly all is across the bonds. There were 2 runs, in which the phonons' mesh, the k-points and the Fermi surface's mesh stood for supercells of the following widths. At 12, 37 and 86 Å, a calculated phonon was imaginary, at 3.0i meV. At 12, 49 and 86 Å, the same happened.", "The remaining notes are on the crystal's structure and ground state.", "The ground state's bands, in r²SCAN, touch or overlap only slightly, and that functional can close a real gap."]}, "run_times": {"this_property": ["r²SCAN single point, 2 runs (10 atoms): 6 s (4×4×4 k-mesh) and 18 s (8×8×8 k-mesh) on 4 vCPUs (AMD EPYC).", "r²SCAN relaxation (10 atoms, 6×6×6 k-mesh, 2 steps): 6 s on 16 vCPUs (AMD EPYC).", "r²SCAN DFPT electron–phonon coupling with its ground state, Boltzmann resistivity and Eliashberg equations, stopped early after an imaginary phonon, 2 runs (10 atoms, 2×2×2 q-mesh): 2.8 min (6×6×6 k-mesh) and 3.9 min (8×8×8 k-mesh) on 60 vCPUs (Intel Xeon).", "Together these used 6.8 vCPU-hours."]}}